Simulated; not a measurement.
{"formula": "RbCdAuS2", "space_group": "Pcca", "property": "orbital make-up of the electronic states", "method": {"name": "r²SCAN+rVV10, with Löwdin's projections of the states", "program": "our DFT code", "known_error": "In our tests on 61 crystals, our DFT code and VASP agreed within 0.05 eV on a centre and 1 point on a share nine times in ten, but another choice of orbitals often changes a share by 10 to 60% of itself, and typically moves a centre by 0.1 eV, or by 0.3 for an early metal's d and 0.7 for a metal's p."}, "notes": ["Our DFT code projects the states on free atoms' orbitals, made orthogonal by Löwdin's method, and our own script averages over energy, so counts and shares are approximate.", "A shell's centre is the mean energy of the middle 80% of its filled states, over all its element's atoms, and its marks are the means around their 10% and 90% points. Its count includes its share of the bonds, so a formally empty shell has one too.", "In our tests against measurement (in arXiv:1505.05245 and arXiv:2007.11150), r²SCAN put the d states of Zn and Cd 1.6 to 3.2 eV too high.", "Energies are from the valence-band top, and states are counted down to −12 eV, or −17 for Rb 4p, Cd 4d and S 3p. A shell may have gaps between its marks, so its centre is a mean and needn't be a level. Weight in a distant band can pull a mark far out, and the centre too.", "The shares of the highest filled and the lowest empty state are means over any states that are degenerate with them. Those within 0.3 eV can differ, since a flatter band nearby can outweigh that state.", "These states are calculated without spin–orbit coupling, which would split Au 5d and Rb 4p.", "The remaining notes are on the crystal's structure and ground state.", "The gap in r²SCAN+rVV10 is typically 20 to 30% too narrow, by our tests."], "caution": "Some of these results are doubtful; see the notes after them.", "values": {"filled_shells": {"Rb 4p": {"electrons_per_atom": 6.0, "centre_eV": -10.77, "lower_mark_eV": -10.9, "upper_mark_eV": -10.7}, "Cd 4d": {"electrons_per_atom": 10.0, "centre_eV": -8.05, "lower_mark_eV": -8.2, "upper_mark_eV": -7.7}, "Au 5d": {"electrons_per_atom": 9.6, "centre_eV": -3.29, "lower_mark_eV": -4.9, "upper_mark_eV": -1.4}, "S 3p": {"electrons_per_atom": 5.1, "centre_eV": -2.39, "lower_mark_eV": -5.2, "upper_mark_eV": -0.6}}, "shares_within_0.3_eV_of_the_valence_band_top_percent": {"S 3p": 77, "Au 5d": 17, "Cd 4d": 3, "the rest": 3}, "shares_within_0.3_eV_of_the_conduction_band_bottom_percent": {"S 3p": 13, "Au 5d": 4, "the rest": 83}, "shares_of_the_highest_filled_state_percent": {"S 3p": 79, "Au 5d": 17, "Cd 4d": 3, "the rest": 1}, "shares_of_the_lowest_empty_state_percent": {"S 3p": 13, "Au 5d": 5, "the rest": 82}}, "structure": {"cell": {"a": 13.787, "b": 5.622, "c": 6.868}, "sites": [["Rb", "4c", 0, 0.2866, 0.25], ["Cd", "4d", 0.25, 0, 0.0903], ["Au", "4e", 0.25, 0.5, 0.3461], ["S", "8f", 0.1343, 0.2019, 0.8418]], "relaxed_in": "r²SCAN+rVV10", "starting_structure": "a measured one from the Crystallography Open Database"}, "ground_state": {"method": "r²SCAN+rVV10", "program": "our DFT code", "energy_above_hull_meV_per_atom": 3, "magnetic_order": "none"}, "notes_on_the_results": {"notes": ["The highest energy at which Rb 4p holds most of the states is −10.61 eV, and the next band begins 2.20 eV above that.", "The rest of the states lies in shells that aren't named, such as most elements' outer s, or in no orbital, as between the atoms. At the conduction-band bottom it is so large that the named shells are a poor description. Most metals' empty p shells aren't projected on, so their neighbours' counts and shares take in part of that weight."]}, "run_times": {"this_property": ["Our DFT code, r²SCAN+rVV10 single point with density of states (20 atoms, 60 k-points, 320-point k-mesh for the density of states): 48 s on 16 vCPUs (AMD EPYC)."]}}